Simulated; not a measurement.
{"formula": "NaLiFe2P2", "space_group": "P4mm", "property": "magnetic ground state among collinear orders", "method": {"name": "r²SCAN", "program": "dft", "known_error": "On metals of V to Ni other than oxides and halides in our tests, it told rightly whether a magnet has a net moment or is an antiferromagnet in 82 of 96, made strong magnets' net moments 14% too large on average, and gave moments to 13 of 22 that have no magnetic order. Its competing phases and elements may have used any of our builds. Put on one zero, their energies agreed within 0.13 meV per atom in nine of ten, but about one magnetic run in fifty ended in another state."}, "notes": ["The moments are spins alone, and a site's is that within a sphere whose radius is about 0.4 of its atom's shortest bond.", "r²SCAN puts the magnetic metals Cr, Fe and Co too low in energy beside many of their compounds, so one that has been made can seem unstable, most of all where that element is among its competing phases.", "Plain r²SCAN's moments in the antiferromagnetic metals that we tested were about right where the measured ones are large, but 1 to 2 μB too high where those are about 2 μB or less. Plain r²SCAN also gives moments, small or large, to many metals that have no magnetic order.", "In square sheets of Fe in tetrahedra, r²SCAN gives moments that are too large, and often a gap. Real crystals with such sheets are mostly metals, with smaller moments or, as in FeSe and LiFeAs, no magnetic order."], "caution": "Some of these results are doubtful; see the notes after them.", "values": {"magnetic_order": "antiferromagnetic", "kind_of_order_is_decided_in_this_method": true, "net_moment_μB_per_formula_unit": 0.0, "site_moments_μB": {"Fe": [2.54, -2.54]}, "list_of_orders": [{"order": "spins opposed in half of the Fe–Fe pairs at 2.71 Å, all at 3.83 Å and none at 6.51 Å", "energy_meV_per_magnetic_atom": -357}, {"order": "the ground state's order (spins opposed in half of the Fe–Fe pairs at 2.71 Å, all at 3.83 Å and all at 6.51 Å)", "energy_meV_per_magnetic_atom": -354}, {"order": "spins opposed in half of the Fe–Fe pairs at 2.71 Å, half at 3.83 Å and none at 6.51 Å", "energy_meV_per_magnetic_atom": -205}, {"order": "spins opposed in all of the Fe–Fe pairs at 2.71 Å, none at 3.83 Å and none at 6.51 Å", "energy_meV_per_magnetic_atom": -202}, {"order": "parallel spins", "energy_meV_per_magnetic_atom": 0}]}, "structure": {"cell": {"a": 3.826, "c": 6.508}, "sites": [["Na", "1a", 0, 0, 0], ["Li", "1b", 0.5, 0.5, 0.3141], ["Fe", "2c", 0.5, 0, 0.6311], ["P", "1a", 0, 0, 0.4305], ["P", "1b", 0.5, 0.5, 0.8326]], "relaxed_in": "r²SCAN", "starting_structure": "a calculated one from the Open Quantum Materials Database"}, "ground_state": {"method": "r²SCAN", "program": "dft", "energy_above_hull_meV_per_atom": 19}, "notes_on_the_results": {"notes": ["By their coarse meshes of k-points, the list's energies can be several meV off.", "Spins are opposed in half of the Fe–Fe pairs at 2.71 Å and in all at 3.83 Å. The spins form alternating (111) layers, 2.5 Å apart.", "This is the lowest state found from 23 collinear starts. The list's distances and energies, per Fe, are from rougher runs with fewer k-points, on one structure close to the final one. With the two compared states relaxed and with the full k-points, this state lies 210 meV per Fe below the state without moments. The order that is lowest in the list ends 0.4 meV per Fe above this one. The list leaves out further states, from −189 up.", "In its magnetic order, a distortion strains the crystal by up to 1.4%, which is averaged out in the structure that is given."]}}